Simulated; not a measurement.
{"formula": "Sr5Ge3", "space_group": "I4/mcm", "property": "surface energy and work function", "of": {"face": "(1 1 2)", "termination": "half a plane of Sr, with Sr at 0.64 Å beneath it as cut"}, "method": {"name": "r²SCAN on a slab", "program": "dft", "known_error": "In our r²SCAN tests, work functions were 0.2 eV too low on average and up to 0.7 (37 faces of 16 crystals), and five elements' mean surface energies within 21% of measurement; compounds' are untested."}, "notes": ["The surface stress is rough: in our test on one face of a metal, it went from 0.8 to 1.9 N/m with the mesh and the thickness.", "The cut leaves half of one plane on each side, and a face that ends in a whole plane can have very different values.", "The cut breaks 14.2 Sr–Ge (3.25 to 3.95 Å) and 10.6 Sr–Sr (3.72 to 4.15 Å) bonds per nm², for the two new faces together.", "The slab is bare and stoichiometric. A learned potential (PET-OMat) chose its cut and starting positions, from which r²SCAN relaxed it. A reconstruction may have been missed, and no other thickness was tried."], "structure": {"cell": {"a": 8.159, "c": 15.805}, "sites": [["Sr", "4c", 0, 0, 0], ["Sr", "16l", 0.1797, 0.6797, 0.1393], ["Ge", "4a", 0, 0, 0.25], ["Ge", "8h", 0.387, 0.887, 0]], "relaxed_in": "r²SCAN", "starting_structure": "a measured one from the Crystallography Open Database", "slab": {"atoms": 48, "thickness_A": 14.0, "surface_cell": {"a": 9.78, "b": 11.54, "gamma": 90.0}}}, "values": {"surface_energy_J_per_m2": 0.62, "work_function_eV": 2.14, "tensile_surface_stress_averaged_over_directions_N_per_m": 0.8, "outer_atoms_move_out_from_slab_middle_A": {"Sr": -0.35}}, "ground_state": {"method": "r²SCAN", "program": "dft", "energy_above_hull_meV_per_atom": 7, "magnetic_order": "none"}, "notes_on_the_results": {"notes": ["Another cut of this face gives 0.65 J/m², as the mean of its two sides."]}, "run_times": {"this_property": ["The learned potential PET-OMat, first guess at the structure, which DFT may not use (16 atoms): 10 s on 4 vCPUs (AMD EPYC).", "The learned potential PET-OMat, screening and relaxations of candidate slabs, 3 runs (at most 112 atoms): from 50 s (1 face) to 3.7 min (14 faces) on 16 vCPUs, summing to 6.4 min.", "r²SCAN relaxation in a fixed cell, 6 runs (cell with vacuum): from 37 s (32 atoms, 25 k-points, 5 steps) to 3.2 min (64 atoms, 12 k-points, 8 steps) on 16 vCPUs (AMD EPYC), summing to 11 min.", "r²SCAN single point, 10 runs: from 36 s (16 atoms, 441 k-points) to 2.6 min (32 atoms, 42 k-points, cell with vacuum) on 16 vCPUs (AMD EPYC), summing to 14 min.", "Together these used 8.6 vCPU-hours.", "These runs were for 6 cuts of its faces together."]}}